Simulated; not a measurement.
{"formula": "Cs3Rb2NpO6", "space_group": "C2/m", "property": "Bader charges", "method": {"name": "r²SCAN, with Bader's analysis of the density", "program": "our DFT code", "known_error": "In our tests on over 100 crystals, our DFT code's and VASP's mean charges of an element differed by 0.01 e in the median, and by about 0.3 e at most, in perchlorates, where our DFT code's match a calculation with all the electrons."}, "notes": ["A Bader charge is not an oxidation state: in a salt it's usually smaller, and in an alloy it also counts how the atoms share the space.", "Our own script averages the atoms' charges, and gives any maximum of the density on a bond between two like atoms of a non-metal or metalloid to those atoms.", "The values leave out spin–orbit coupling.", "The remaining notes are on the crystal's structure and ground state.", "Where empty 5f levels set the gap, that in r²SCAN can be far narrower than a hybrid functional's, and we haven't tested it against measurement.", "With spin–orbit coupling a gap in r²SCAN is usually too narrow, so it needn't be nearer the real one than the gap without."], "structure": {"cell": {"a": 6.87, "b": 11.848, "c": 6.893, "beta": 108.77}, "sites": [["Cs", "2a", 0, 0, 0], ["Cs", "4g", 0, 0.3294, 0], ["Rb", "4h", 0, 0.1662, 0.5], ["Np", "2d", 0, 0.5, 0.5], ["O", "4i", 0.3215, 0, 0.6875], ["O", "8j", 0.1808, 0.3794, 0.6788]], "relaxed_in": "r²SCAN", "starting_structure": "a calculated one from the Alexandria database"}, "values": {"mean_charges_e": {"Cs": 0.82, "Rb": 0.84, "Np": 2.86, "O": -1.17}, "mean_basin_volumes_Å3": {"Cs": 34.0, "Rb": 25.6, "Np": 13.4, "O": 16.5}}, "ground_state": {"method": "r²SCAN", "program": "our DFT code", "energy_above_hull_meV_per_atom": 0, "magnetic_order": "none"}, "run_times": {"this_property": ["Our DFT code, r²SCAN single point with Bader charges (12 atoms, 160 k-points): 40 s on 4 vCPUs (Intel Xeon)."]}}